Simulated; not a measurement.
{"formula": "CsK2Ca2Cl7", "space_group": "I4/mmm", "property": "orbital make-up of the electronic states", "method": {"name": "r²SCAN+rVV10, with Löwdin's projections of the states", "program": "our DFT code", "known_error": "In our tests on 61 crystals, our DFT code and VASP agreed within 0.05 eV on a centre and 1 point on a share nine times in ten, but another choice of orbitals often changes a share by 10 to 60% of itself, and typically moves a centre by 0.1 eV, or by 0.3 for an early metal's d and 0.7 for a metal's p."}, "notes": ["Our DFT code projects the states on free atoms' orbitals, made orthogonal by Löwdin's method, and our own script averages over energy, so counts and shares are approximate.", "A shell's centre is the mean energy of the middle 80% of its filled states, over all its element's atoms, and its marks are the means around their 10% and 90% points. Its count includes its share of the bonds, so a formally empty shell has one too.", "Energies are from the valence-band top, and states are counted down to −17 eV. A shell may have gaps between its marks, so its centre is a mean and needn't be a level. Weight in a distant band can pull a mark far out, and the centre too.", "The shares of the highest filled and the lowest empty state are means over any states that are degenerate with them. Those within 0.3 eV can differ, since a flatter band nearby can outweigh that state.", "The empty d shell of Ca is projected on for the shares, and not for the counts.", "The empty d shell of Cs isn't projected on, so the other atoms' shares take in part of that weight.", "The d shell of Ca is wide enough to take in part of the neighbours' states, so its weight in the filled states can be too high.", "These states are calculated without spin–orbit coupling, which would split Cs 5p.", "The remaining notes are on the crystal's structure and ground state.", "The gap of a halide in r²SCAN+rVV10 is typically 25 to 35% too narrow, by our tests."], "caution": "Some of these results are doubtful; see the notes after them.", "structure": {"cell": {"a": 5.323, "c": 26.316}, "sites": [["Cs", "2a", 0, 0, 0], ["K", "4e", 0, 0, 0.1817], ["Ca", "4e", 0, 0, 0.3964], ["Cl", "2b", 0, 0, 0.5], ["Cl", "4e", 0, 0, 0.296], ["Cl", "8g", 0, 0.5, 0.101]], "relaxed_in": "r²SCAN+rVV10", "starting_structure": "a calculated one, made by putting other elements into a structure from the Materials Project or the Crystallography Open Database and relaxing it with the learned potential PET-OMat"}, "values": {"filled_shells": {"Cs 5p": {"electrons_per_atom": 6.0, "centre_eV": -6.16, "lower_mark_eV": -6.2, "upper_mark_eV": -6.1}, "K 3p": {"electrons_per_atom": 6.0, "centre_eV": -11.55, "lower_mark_eV": -11.6, "upper_mark_eV": -11.5}, "Cl 3p": {"electrons_per_atom": 5.8, "centre_eV": -1.11, "lower_mark_eV": -2.1, "upper_mark_eV": -0.2}}, "shares_within_0.3_eV_of_the_valence_band_top_percent": {"Cl 3p": 98, "Ca 3d": 1, "the rest": 1}, "shares_within_0.3_eV_of_the_conduction_band_bottom_percent": {"Ca 3d": 26, "Cl 3p": 1, "the rest": 73}, "shares_of_the_highest_filled_state_percent": {"Cl 3p": 99}, "shares_of_the_lowest_empty_state_percent": {"the rest": 99}}, "ground_state": {"method": "r²SCAN+rVV10", "program": "our DFT code", "energy_above_hull_meV_per_atom": 34, "magnetic_order": "none"}, "notes_on_the_results": {"notes": ["The highest energy at which Cs 5p holds most of the states is −6.05 eV, and the next band begins 3.15 eV above that. The highest energy at which K 3p holds most of the states is −11.45 eV, and the next band begins 5.20 eV above that.", "The rest of the states lies in shells that aren't named, such as most elements' outer s, or in no orbital, as between the atoms. At the conduction-band bottom it is so large that the named shells are a poor description. Most metals' empty p shells aren't projected on, so their neighbours' counts and shares take in part of that weight."]}, "run_times": {"this_property": ["Our DFT code, r²SCAN+rVV10 single point with density of states, 2 runs (12 atoms, 5×5×5 k-mesh, 11×11×11 k-mesh for the density of states): 36 to 38 s each on 16 vCPUs (Intel Xeon).", "Of these, the runs added for the analysis of the shells (methods run: r²SCAN+rVV10) used 10 vCPU-minutes.", "Of these, the runs added for the analysis of the band edges (methods run: r²SCAN+rVV10) used 9.6 vCPU-minutes.", "A calculation may also rest on runs that weren't added for it."]}}